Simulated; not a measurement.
{"formula": "PbMoBr6", "space_group": "C2/m", "property": "magnetic ground state among collinear orders", "method": {"name": "r²SCAN+U+rVV10 (U = 2.7 eV on Mo)", "program": "dft", "known_error": "On oxides and halides with a U in our tests, it told rightly whether a magnet has a net moment or is an antiferromagnet in 158 of 184, missed measured ordered moments by 0.3 μB on average, and gave an order to 10 of 11 that really have none. Its competing phases and elements may have used any of our builds. Put on one zero, their energies agreed within 0.13 meV per atom in nine of ten, but about one magnetic run in fifty ended in another state."}, "notes": ["The moments are spins alone, and a site's is that within a sphere whose radius is about 0.4 of its atom's shortest bond. That holds only a third to three quarters of a 4d or 5d ion's spin.", "A label such as Br2 counts that element's sites, in the structure's order.", "The values with spin–orbit coupling rest on a further run, with no atom moved and the spins started along c. All the others leave it out."], "caution": "Some of these results are doubtful; see the notes after them.", "values": {"magnetic_order": "antiferromagnetic", "kind_of_order_is_decided_in_this_method": true, "net_moment_μB_per_formula_unit": 0.0, "site_moments_μB": {"Pb": [0.08, -0.08], "Mo": [2.19, -2.19], "Br2": [0.08, -0.08], "Br1": [0.08, -0.08]}, "with_spin_orbit": {"sizes_of_spin_moments_μB": {"Mo": 2.19}}, "without_it_on_the_same_k_points": {"sizes_of_spin_moments_μB": {"Mo": 2.19}}, "list_of_orders_from_another_structure_or_filling": [{"order": "the ground state's order (spins opposed in half of the Mo–Mo pairs at 6.56 Å and none at 7.16 Å)", "energy_meV_per_magnetic_atom": -10.4}, {"order": "parallel spins", "energy_meV_per_magnetic_atom": 0}, {"order": "spins opposed in all of the Mo–Mo pairs at 6.56 Å and none at 7.16 Å", "energy_meV_per_magnetic_atom": 2.3}, {"order": "spins opposed in none of the Mo–Mo pairs at 6.56 Å and all at 7.16 Å", "energy_meV_per_magnetic_atom": 46}]}, "structure": {"cell": {"a": 6.488, "b": 11.518, "c": 7.198, "beta": 100.13}, "sites": [["Pb", "2a", 0, 0, 0], ["Mo", "2c", 0, 0, 0.5], ["Br", "4i", 0.3269, 0, 0.7688], ["Br", "8j", -0.1629, 0.1568, 0.693]], "relaxed_in": "r²SCAN+U+rVV10 (U = 2.7 eV on Mo)", "starting_structure": "a calculated one from the Alexandria database"}, "ground_state": {"method": "r²SCAN+U+rVV10", "program": "dft", "energy_above_hull_meV_per_atom": 92}, "notes_on_the_results": {"notes": ["By their coarse meshes of k-points, the list's energies can be several meV off.", "The runs in the list of orders had another structure, spin state or filling of the orbitals than the ground state, so their energies don't measure the coupling of its spins.", "The crystal's relaxation moved far from the starting structure.", "Spins are parallel out to 6.49 Å, and opposed in all of the Mo–Mo pairs at 6.61 Å and in none at 7.20 Å. The spins form alternating (010) layers, 5.8 Å apart. With its spins parallel, the net moment is 2.09 μB per formula unit, which counts the spin outside the spheres too.", "This is the lowest state found from 11 collinear starts. The list's distances and energies, per Mo, are from rougher runs with fewer k-points, on the structure to which parallel spins first relaxed. With the two compared states relaxed and with the full k-points, this state lies 16.2 meV per Mo below parallel spins. The list leaves out further states, from +50 up.", "Parallel spins gain 26 meV per Mo by a distortion that changes the crystal's symmetry, to which an opposed order led, and the comparison allows for that.", "The electrons with a U may settle in several states, and this is the lowest that a search found in this cell.", "The gap in r²SCAN+U+rVV10 may be too narrow, but a U on Mo or W can also open a gap in a crystal that is really a metal."]}}